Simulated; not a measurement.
{"formula": "BaPdAs2", "space_group": "Cmcm", "property": "Seebeck coefficient against doping and temperature", "of": {"carriers": "holes"}, "method": {"name": "Boltzmann equation at a constant relaxation time, on HSE06's bands with spin–orbit coupling, as our own script fitted them to its levels and r²SCAN's", "program": "The DFT code and BoltzTraP2 26.3.1", "known_error": "In our tests on five undoped semimetals at 300 K, it had the wrong sign in two, and missed the measured coefficients by 8 to 79 μV/K, while it gave another, Fe₂VAl, a false gap of about 1 eV. In later tests with the DFT code on ScAs and WSi₂, whose bands overlap by over 1 eV, it had the right signs, and missed their small coefficients by up to 7 μV/K. Our only test on a doped crystal whose bands overlap by over 0.1 eV in r²SCAN was Cu₃SbSe₄, which is really a semiconductor, and there it missed measured coefficients by up to 370 μV/K."}, "notes": ["Each mass is that of one parabolic band with as many holes and the same conductivity or Seebeck coefficient. Those are of the holes alone, and count the undoped crystal's own among them.", "The values without an axis are for grains of all orientations side by side.", "While one sign of carrier conducts, the coefficient depends on how the relaxation time changes with energy, and not on its length. The second set of values has scattering in proportion to the density of states, which in doped crystals missed measurements by more, nearly always falling short, and sometimes had the wrong sign. Among undoped semimetals it had the measured sign in CoSi, NbP, NbAs, TaAs and ScAs, but on r²SCAN's bands not in Fe₂VAl.", "Doping only moves the Fermi level in the static crystal's bands, which is crude at 10²¹ per cm³. Phonon drag and polarons are left out, and whether the crystal can be so doped or so heated isn't calculated."], "caution": "Some of these results are doubtful; see the notes after them.", "values": {"net_doping_per_cm3": [1e+18, 1e+19, 1e+20, 1e+21], "seebeck_coefficient_microvolt_per_K": {"300 K": [0, 0, 0, 4], "600 K": [2, 2, 2, 2], "900 K": [-1, -1, 0, 0]}, "seebeck_coefficient_with_scattering_by_density_of_states_microvolt_per_K": {"300 K": [-7, -7, -8, -17], "600 K": [-16, -16, -17, -23], "900 K": [-19, -19, -20, -28]}, "seebeck_coefficient_by_axis_microvolt_per_K": {"a": {"300 K": [14, 14, 14, 17], "600 K": [29, 29, 28, 26], "900 K": [31, 31, 32, 29]}, "b": {"300 K": [-6, -6, -6, -3], "600 K": [-6, -6, -6, -6], "900 K": [-4, -5, -5, -7]}, "c": {"300 K": [-7, -7, -7, -6], "600 K": [-13, -13, -14, -15], "900 K": [-20, -20, -20, -22]}}, "conductivity_over_relaxation_time_1e18_per_ohm_m_s": {"300 K": [280, 280, 280, 280], "600 K": [280, 280, 280, 280], "900 K": [280, 280, 280, 280]}, "conductivity_over_relaxation_time_by_axis_1e18_per_ohm_m_s": {"a": {"300 K": [290, 290, 290, 350], "600 K": [290, 290, 290, 340], "900 K": [290, 290, 300, 340]}, "b": {"300 K": [81, 81, 80, 75], "600 K": [80, 80, 80, 77], "900 K": [79, 79, 79, 77]}, "c": {"300 K": [470, 470, 460, 430], "600 K": [470, 470, 470, 430], "900 K": [470, 470, 470, 430]}}, "undoped_seebeck_coefficient_microvolt_per_K": {"300 K": 0, "600 K": 2, "900 K": -1}, "undoped_seebeck_coefficient_with_scattering_by_density_of_states_microvolt_per_K": {"300 K": -7, "600 K": -16, "900 K": -19}, "undoped_seebeck_coefficient_by_axis_microvolt_per_K": {"a": {"300 K": 14, "600 K": 29, "900 K": 31}, "b": {"300 K": -6, "600 K": -6, "900 K": -4}, "c": {"300 K": -7, "600 K": -13, "900 K": -20}}, "undoped_conductivity_over_relaxation_time_1e18_per_ohm_m_s": {"300 K": 280, "600 K": 280, "900 K": 280}, "undoped_conductivity_over_relaxation_time_by_axis_1e18_per_ohm_m_s": {"a": {"300 K": 290, "600 K": 290, "900 K": 290}, "b": {"300 K": 81, "600 K": 80, "900 K": 79}, "c": {"300 K": 470, "600 K": 470, "900 K": 470}}, "undoped_carriers_of_each_sign_per_cm3": {"300 K": 2.1e+21, "600 K": 2.1e+21, "900 K": 2.2e+21}, "fermi_level_below_the_valence_band_top_eV": {"300 K": [0.89, 0.89, 0.9, 0.99], "600 K": [0.89, 0.89, 0.9, 0.98], "900 K": [0.88, 0.88, 0.89, 0.97]}, "conductivity_mass_in_electron_masses": {"300 K": [0.42, 0.42, 0.42, 0.44], "600 K": [0.42, 0.42, 0.42, 0.45], "900 K": [0.44, 0.44, 0.44, 0.47]}, "seebeck_mass_in_electron_masses": {"300 K": [0.89, 0.89, 0.9, 1.2], "600 K": [0.9, 0.9, 0.91, 0.9], "900 K": [0.83, 0.83, 0.83, 0.81]}, "highest_power_factor_over_relaxation_time_1e10_W_per_m_K2_s": {"300 K": 0.36, "600 K": 0.15}, "doping_at_that_power_factor_per_cm3": {"300 K": 1e+21, "600 K": 7e+20}, "seebeck_coefficient_at_that_power_factor_microvolt_per_K": {"300 K": 4, "600 K": 2}, "overlap_of_these_bands_eV": 1.42}, "structure": {"cell": {"a": 4.727, "b": 17.349, "c": 4.608}, "sites": [["Ba", "4c", 0, 0.1055, 0.25], ["Pd", "4c", 0, 0.3126, 0.25], ["As", "4c", 0, 0.4619, 0.25], ["As", "4c", 0, 0.7498, 0.25]], "relaxed_in": "r²SCAN", "starting_structure": "a calculated one from the Materials Project"}, "ground_state": {"method": "r²SCAN", "program": "dft", "energy_above_hull_meV_per_atom": 0, "magnetic_order": "none"}, "notes_on_the_results": {"notes": ["The bands are r²SCAN's, corrected by a fit to HSE06's own levels at 66 k-points. Near the edges the fit misses a point that is left out of it by about 22 meV, on average.", "The bands have an overlap of 1.42 eV, against an overlap of 1.28 eV in r²SCAN with spin–orbit coupling. A narrow gap or an overlap can change much with the method, and these results with it. HSE06 was made self-consistent on a thin k-mesh, which can widen a narrow gap by about 0.05 eV.", "Within 0.3 eV of their top, the valence bands have maxima at a point near k = (0.13, 0.99, 0) (2 valleys) and at a point near k = (0, 0.24, 0) (2 valleys, 0.03 eV lower). Here k is in the reciprocal axes of the conventional cell. Valleys with a barrier of under 15 meV between them count as one.", "BoltzTraP2 interpolated the bands from 768 k-points that symmetry leaves distinct, and misses further points in and around the overlap by about 11 meV.", "If the real crystal has a gap, even HSE06 may leave it too narrow or closed, since the structure was relaxed without one, which can move the bonds that set it.", "The undoped crystal's own electrons and holes change the coefficient by 10 μV/K or more up to 10²¹ per cm³ at 300 K, up to 10²¹ at 600 K and up to 10²¹ at 900 K, and the second set's often at heavier doping and lower temperature too. Those values, of which some even have their sign reversed, hang on the overlap, and on giving electrons and holes the same relaxation time.", "The undoped values hang on the overlap, and the coefficient above all on the assumption that electrons and holes have the same relaxation time. At 600 K the two sets disagree even in its sign, so the bands alone don't settle it.", "The highest power factor is sought among the dopings of 10¹⁷ to 10²¹ per cm³ that give the coefficient the carriers' own sign, and leave the Fermi level within 0.5 eV of the overlap. At 300 K it is still rising at one of those limits. At 900 K there is no such doping. At 300 and 600 K its coefficient is under 100 μV/K in size, so the carriers' own conduction of heat would leave a poor thermoelectric."]}, "run_times": {"this_property": ["r²SCAN+SOC single point with band energies, 13 runs (8 atoms, 270 k-points): from 16 s (bands at 9 k-points) to 70 s (bands at 84 k-points) on 16 vCPUs (AMD EPYC), summing to 7.2 min.", "Gaussian-process model of a hybrid's correction to the bands, 5 runs: 1 to 2 s each on 4 vCPUs (AMD EPYC), summing to 8 s.", "HSE06+SOC single point with band energies, 4 runs (8 atoms, 20 k-points, light settings): from 6.5 min to 9.7 min (both of those: bands at 13 k-points) on 16 vCPUs (AMD EPYC), summing to 33 min.", "BoltzTraP2, band interpolation and Boltzmann transport (8 atoms, 10 bands, 768 irreducible k-points): 34 s on 4 vCPUs (AMD EPYC).", "BoltzTraP2, band interpolation and search for valleys (8 atoms, 10 bands, 768 irreducible k-points): 25 s on 4 vCPUs (AMD EPYC).", "Together these used 11 vCPU-hours."]}}